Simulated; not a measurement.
{"material": "amorphous Ti₀.₇Ba₀.₃O₁.₄₆N₀.₁₆ on GaN", "family": "amorphous insulators on GaN and silicon carbide", "design": {"channel": "GaN", "host": "Ti", "guest": "Ba", "share": 0.3, "nitrogen": 0.1}, "what": "one periodic stack of amorphous Ti₀.₇Ba₀.₃O₁.₄₆N₀.₁₆ and GaN(0001), with two interfaces", "formula": "Ba12Ga120Ti28H18N128O65", "method": "Quenched from the melt with the learned potential PET-MAD, and partly relaxed in r²SCAN with the channel's inner planes held. The barriers use this stack's line-up, HSE06 edges for the channel, and dielectric-dependent PBE0 edges for the vibrating glass. The channel is two mirrored halves, whose backs are capped with hydrogen and face each other across a gap.", "check_against_measurements": {"summary": "Barriers for holes were compared with 18 photoemission values from three groups, mostly of simple oxides on GaN. A change of insulator within one group's values was 0.63 eV off, against 1.03 eV for predicting no change, but among the metal oxides alone it was hardly better than predicting no change. Barriers for electrons failed the same check (1.6 eV off, no better than no change), and oxynitrides, the interface's own dipole and the other properties are unchecked.", "properties": {"barrier for holes": {"bar": "missed, with an error in a change of 0.63 eV, where 0.5 was allowed and predicting no change gives 1.03", "least_change_taken_as_resolved": "0.65 eV"}}, "failed": {"barrier for electrons": "an error in a change of 1.63 eV, against a bar of 0.50 and 1.60 for predicting no change"}}, "known_limit": "Against 12 measured cases on GaN and SiC, ten of this method's conduction edges were within about 0.8 eV, as often high as low. MgO's was about 3 eV too low, and that of an oxide of Al and Ti 1.5 eV too high. So a change in the barrier for electrons between insulators was no better than predicting none.", "caveats": ["By our own rule, a cell is partly crystallised if its cations' strongest Bragg peak is over half a perfect crystal's. Glassy ones have 0.15 to 0.4 of it, and some lie between.", "The hybrid's gaps of these glasses can miss those of real films by about 2 eV either way. Silica's is 9.9 eV against a measured 8.9 (Afanas'ev and Stesmans, 2000), and MgO's barriers on GaN are 2.3 eV for holes and 0.1 for electrons, against a measured 1.2 and 2.8 (Supardan and colleagues, 2019)."], "against_photoemission": "This very pair wasn't compared. In the check's TiO₂ on GaN, the insulator's conduction edge over the channel's valence edge is 0.53 eV above one group's measured value, and the barrier for holes is 0.34 eV above one group's measured value. Nitrogen moves the valence edge, and this design may miss by another amount.", "quench_ps": 13.8, "partly_crystallised": false, "strongest_bragg_peak_of_the_cations": 0.274, "barriers_ev": {"electrons": 1.686, "holes": -0.188}, "r2scan_gap_at_one_k_point_ev": 1.718, "largest_force_left_ev_angstrom": 0.113, "structure_from_learned_potential": {"lattice_angstrom": [[9.567, 5.524, 0.0], [-9.567, 5.524, 0.0], [0.0, 0.0, 47.823]], "sites_fractional": [["Ga", 0.9987, 0.5018, 0.5793], ["Ga", 0.1643, 0.8355, 0.5856], ["Ga", 0.9959, 0.0004, 0.5875], ["Ga", 0.1717, 0.3392, 0.5873], ["Ga", 0.333, 0.6676, 0.5892], ["Ga", 0.3332, 0.1727, 0.5842], ["Ga", 0.5029, 0.5031, 0.588], ["Ga", 0.6634, 0.8333, 0.5853], ["Ga", 0.4993, 0.999, 0.5843], ["Ga", 0.6651, 0.3293, 0.5892], ["Ga", 0.8334, 0.6683, 0.5866], ["Ga", 0.8361, 0.1688, 0.5858], ["N", 0.1661, 0.6694, 0.5732], ["N", 0.3326, 0.0034, 0.5728], ["N", 0.1628, 0.1675, 0.5735], ["N", 0.337, 0.5045, 0.5734], ["N", 0.4971, 0.8325, 0.5723], ["N", 0.5035, 0.3355, 0.5731], ["N", 0.6673, 0.6685, 0.5733], ["N", 0.8311, 0.0011, 0.5726], ["N", 0.6678, 0.1672, 0.5734], ["N", 0.8298, 0.4981, 0.5729], ["N", 0.9979, 0.8348, 0.5732], ["N", 0.0039, 0.3366, 0.5732], ["Ga", 0.1692, 0.6688, 0.5317], ["Ga", 0.3334, 0.0007, 0.5318], ["Ga", 0.1656, 0.1664, 0.5324], ["Ga", 0.3346, 0.5011, 0.5329], ["Ga", 0.4995, 0.8327, 0.532], ["Ga", 0.5012, 0.3343, 0.5325], ["Ga", 0.6661, 0.6665, 0.5325], ["Ga", 0.8329, 0.9996, 0.5321], ["Ga", 0.6669, 0.1673, 0.5324], ["Ga", 0.8307, 0.4995, 0.5317], ["Ga", 0.9993, 0.8337, 0.5324], ["Ga", 0.0009, 0.3322, 0.5315], ["N", 0.0, 0.5, 0.519], ["N", 0.1667, 0.8333, 0.519], ["N", 0.0, 0.0, 0.519], ["N", 0.1667, 0.3333, 0.519], ["N", 0.3333, 0.6667, 0.519], ["N", 0.3333, 0.1667, 0.519], ["N", 0.5, 0.5, 0.519], ["N", 0.6667, 0.8333, 0.519], ["N", 0.5, 0.0, 0.519], ["N", 0.6667, 0.3333, 0.519], ["N", 0.8333, 0.6667, 0.519], ["N", 0.8333, 0.1667, 0.519], ["Ga", 0.0, 0.5, 0.4781], ["Ga", 0.1667, 0.8333, 0.4781], ["Ga", 0.0, 0.0, 0.4781], ["Ga", 0.1667, 0.3333, 0.4781], ["Ga", 0.3333, 0.6667, 0.4781], ["Ga", 0.3333, 0.1667, 0.4781], ["Ga", 0.5, 0.5, 0.4781], ["Ga", 0.6667, 0.8333, 0.4781], ["Ga", 0.5, 0.0, 0.4781], ["Ga", 0.6667, 0.3333, 0.4781], ["Ga", 0.8333, 0.6667, 0.4781], ["Ga", 0.8333, 0.1667, 0.4781], ["N", 0.1667, 0.6667, 0.4647], ["N", 0.3333, 1.0, 0.4647], ["N", 0.1667, 0.1667, 0.4647], ["N", 0.3333, 0.5, 0.4647], ["N", 0.5, 0.8333, 0.4647], ["N", 0.5, 0.3333, 0.4647], ["N", 0.6667, 0.6667, 0.4647], ["N", 0.8333, 1.0, 0.4647], ["N", 0.6667, 0.1667, 0.4647], ["N", 0.8333, 0.5, 0.4647], ["N", 0.0, 0.8333, 0.4647], ["N", 1.0, 0.3333, 0.4647], ["Ga", 0.1667, 0.6667, 0.4238], ["Ga", 0.3333, 1.0, 0.4238], ["Ga", 0.1667, 0.1667, 0.4238], ["Ga", 0.3333, 0.5, 0.4238], ["Ga", 0.5, 0.8333, 0.4238], ["Ga", 0.5, 0.3333, 0.4238], ["Ga", 0.6667, 0.6667, 0.4238], ["Ga", 0.8333, 1.0, 0.4238], ["Ga", 0.6667, 0.1667, 0.4238], ["Ga", 0.8333, 0.5, 0.4238], ["Ga", 0.0, 0.8333, 0.4238], ["Ga", 1.0, 0.3333, 0.4238], ["N", 0.0, 0.5, 0.4104], ["N", 0.1667, 0.8333, 0.4104], ["N", 0.0, 0.0, 0.4104], ["N", 0.1667, 0.3333, 0.4104], ["N", 0.3333, 0.6667, 0.4104], ["N", 0.3333, 0.1667, 0.4104], ["N", 0.5, 0.5, 0.4104], ["N", 0.6667, 0.8333, 0.4104], ["N", 0.5, 0.0, 0.4104], ["N", 0.6667, 0.3333, 0.4104], ["N", 0.8333, 0.6667, 0.4104], ["N", 0.8333, 0.1667, 0.4104], ["Ga", 0.0, 0.5, 0.3695], ["Ga", 0.1667, 0.8333, 0.3695], ["Ga", 0.0, 0.0, 0.3695], ["Ga", 0.1667, 0.3333, 0.3695], ["Ga", 0.3333, 0.6667, 0.3695], ["Ga", 0.3333, 0.1667, 0.3695], ["Ga", 0.5, 0.5, 0.3695], ["Ga", 0.6667, 0.8333, 0.3695], ["Ga", 0.5, 0.0, 0.3695], ["Ga", 0.6667, 0.3333, 0.3695], ["Ga", 0.8333, 0.6667, 0.3695], ["Ga", 0.8333, 0.1667, 0.3695], ["N", 0.1667, 0.6667, 0.3561], ["N", 0.3333, 1.0, 0.3561], ["N", 0.1667, 0.1667, 0.3561], ["N", 0.3333, 0.5, 0.3561], ["N", 0.5, 0.8333, 0.3561], ["N", 0.5, 0.3333, 0.3561], ["N", 0.6667, 0.6667, 0.3561], ["N", 0.8333, 1.0, 0.3561], ["N", 0.6667, 0.1667, 0.3561], ["N", 0.8333, 0.5, 0.3561], ["N", 0.0, 0.8333, 0.3561], ["N", 1.0, 0.3333, 0.3561], ["H", 0.3333, 1.0, 0.3348], ["H", 0.1667, 0.1667, 0.3348], ["H", 0.3333, 0.5, 0.3348], ["H", 0.5, 0.8333, 0.3348], ["H", 0.6667, 0.6667, 0.3348], ["H", 0.6667, 0.1667, 0.3348], ["H", 0.8333, 0.5, 0.3348], ["H", 0.0, 0.8333, 0.3348], ["H", 1.0, 0.3333, 0.3348], ["Ga", 0.9993, 0.5021, 0.004], ["Ga", 0.1653, 0.8299, 0.0002], ["Ga", 0.9974, 0.9918, 0.9997], ["Ga", 0.1688, 0.3352, 0.0082], ["Ga", 0.3298, 0.6636, 0.9961], ["Ga", 0.3405, 0.168, 0.0012], ["Ga", 0.5058, 0.5018, 0.9985], ["Ga", 0.6672, 0.8313, 0.9997], ["Ga", 0.4994, 0.0025, 0.9965], ["Ga", 0.6695, 0.3365, 0.002], ["Ga", 0.8339, 0.6671, 0.0019], ["Ga", 0.8346, 0.1672, 0.9991], ["N", 0.1699, 0.6666, 0.0142], ["N", 0.333, 0.9972, 0.0128], ["N", 0.1675, 0.1654, 0.0125], ["N", 0.3376, 0.5021, 0.0127], ["N", 0.4973, 0.8332, 0.0106], ["N", 0.5029, 0.3371, 0.0143], ["N", 0.666, 0.6667, 0.0145], ["N", 0.8351, 0.0015, 0.0125], ["N", 0.6672, 0.1651, 0.0129], ["N", 0.8325, 0.501, 0.0154], ["N", 0.0022, 0.8319, 0.0147], ["N", 0.9999, 0.3322, 0.0144], ["Ga", 0.1685, 0.6678, 0.0545], ["Ga", 0.3338, 0.9988, 0.0539], ["Ga", 0.1667, 0.1641, 0.0549], ["Ga", 0.3371, 0.5037, 0.0545], ["Ga", 0.4994, 0.8337, 0.0527], ["Ga", 0.5008, 0.3349, 0.0546], ["Ga", 0.6665, 0.6668, 0.0545], ["Ga", 0.8333, 0.9999, 0.0538], ["Ga", 0.666, 0.1654, 0.0539], ["Ga", 0.8325, 0.5004, 0.0555], ["Ga", 0.0005, 0.8327, 0.0548], ["Ga", 0.9978, 0.3325, 0.0557], ["N", 0.0, 0.5, 0.0677], ["N", 0.1667, 0.8333, 0.0677], ["N", 0.0, 0.0, 0.0677], ["N", 0.1667, 0.3333, 0.0677], ["N", 0.3333, 0.6667, 0.0677], ["N", 0.3333, 0.1667, 0.0677], ["N", 0.5, 0.5, 0.0677], ["N", 0.6667, 0.8333, 0.0677], ["N", 0.5, 0.0, 0.0677], ["N", 0.6667, 0.3333, 0.0677], ["N", 0.8333, 0.6667, 0.0677], ["N", 0.8333, 0.1667, 0.0677], ["Ga", 0.0, 0.5, 0.1086], ["Ga", 0.1667, 0.8333, 0.1086], ["Ga", 0.0, 0.0, 0.1086], ["Ga", 0.1667, 0.3333, 0.1086], ["Ga", 0.3333, 0.6667, 0.1086], ["Ga", 0.3333, 0.1667, 0.1086], ["Ga", 0.5, 0.5, 0.1086], ["Ga", 0.6667, 0.8333, 0.1086], ["Ga", 0.5, 0.0, 0.1086], ["Ga", 0.6667, 0.3333, 0.1086], ["Ga", 0.8333, 0.6667, 0.1086], ["Ga", 0.8333, 0.1667, 0.1086], ["N", 0.1667, 0.6667, 0.122], ["N", 0.3333, 1.0, 0.122], ["N", 0.1667, 0.1667, 0.122], ["N", 0.3333, 0.5, 0.122], ["N", 0.5, 0.8333, 0.122], ["N", 0.5, 0.3333, 0.122], ["N", 0.6667, 0.6667, 0.122], ["N", 0.8333, 1.0, 0.122], ["N", 0.6667, 0.1667, 0.122], ["N", 0.8333, 0.5, 0.122], ["N", 0.0, 0.8333, 0.122], ["N", 1.0, 0.3333, 0.122], ["Ga", 0.1667, 0.6667, 0.1629], ["Ga", 0.3333, 1.0, 0.1629], ["Ga", 0.1667, 0.1667, 0.1629], ["Ga", 0.3333, 0.5, 0.1629], ["Ga", 0.5, 0.8333, 0.1629], ["Ga", 0.5, 0.3333, 0.1629], ["Ga", 0.6667, 0.6667, 0.1629], ["Ga", 0.8333, 1.0, 0.1629], ["Ga", 0.6667, 0.1667, 0.1629], ["Ga", 0.8333, 0.5, 0.1629], ["Ga", 0.0, 0.8333, 0.1629], ["Ga", 1.0, 0.3333, 0.1629], ["N", 0.0, 0.5, 0.1763], ["N", 0.1667, 0.8333, 0.1763], ["N", 0.0, 0.0, 0.1763], ["N", 0.1667, 0.3333, 0.1763], ["N", 0.3333, 0.6667, 0.1763], ["N", 0.3333, 0.1667, 0.1763], ["N", 0.5, 0.5, 0.1763], ["N", 0.6667, 0.8333, 0.1763], ["N", 0.5, 0.0, 0.1763], ["N", 0.6667, 0.3333, 0.1763], ["N", 0.8333, 0.6667, 0.1763], ["N", 0.8333, 0.1667, 0.1763], ["Ga", 0.0, 0.5, 0.2172], ["Ga", 0.1667, 0.8333, 0.2172], ["Ga", 0.0, 0.0, 0.2172], ["Ga", 0.1667, 0.3333, 0.2172], ["Ga", 0.3333, 0.6667, 0.2172], ["Ga", 0.3333, 0.1667, 0.2172], ["Ga", 0.5, 0.5, 0.2172], ["Ga", 0.6667, 0.8333, 0.2172], ["Ga", 0.5, 0.0, 0.2172], ["Ga", 0.6667, 0.3333, 0.2172], ["Ga", 0.8333, 0.6667, 0.2172], ["Ga", 0.8333, 0.1667, 0.2172], ["N", 0.1667, 0.6667, 0.2306], ["N", 0.3333, 1.0, 0.2306], ["N", 0.1667, 0.1667, 0.2306], ["N", 0.3333, 0.5, 0.2306], ["N", 0.5, 0.8333, 0.2306], ["N", 0.5, 0.3333, 0.2306], ["N", 0.6667, 0.6667, 0.2306], ["N", 0.8333, 1.0, 0.2306], ["N", 0.6667, 0.1667, 0.2306], ["N", 0.8333, 0.5, 0.2306], ["N", 0.0, 0.8333, 0.2306], ["N", 1.0, 0.3333, 0.2306], ["H", 0.3333, 1.0, 0.2519], ["H", 0.1667, 0.1667, 0.2519], ["H", 0.3333, 0.5, 0.2519], ["H", 0.5, 0.8333, 0.2519], ["H", 0.6667, 0.6667, 0.2519], ["H", 0.6667, 0.1667, 0.2519], ["H", 0.8333, 0.5, 0.2519], ["H", 0.0, 0.8333, 0.2519], ["H", 1.0, 0.3333, 0.2519], ["O", 0.4313, 0.4578, 0.7885], ["Ti", 0.0076, 0.8386, 0.9366], ["Ti", 0.1144, 0.6306, 0.9431], ["O", 0.0811, 0.2522, 0.7001], ["Ti", 0.5312, 0.2071, 0.9424], ["O", 0.9537, 0.79, 0.8183], ["O", 0.6878, 0.2211, 0.9195], ["Ti", 0.1302, 0.6221, 0.7819], ["O", 0.4472, 0.7614, 0.6784], ["O", 0.8295, 0.646, 0.6247], ["O", 0.0315, 0.7565, 0.7711], ["O", 0.5627, 0.1459, 0.7153], ["Ba", 0.2921, 0.9131, 0.8779], ["Ti", 0.4814, 0.8276, 0.6443], ["Ti", 0.1477, 0.8875, 0.8061], ["N", 0.9354, 0.9832, 0.7757], ["O", 0.0563, 0.4509, 0.857], ["Ti", 0.5991, 0.4596, 0.7833], ["O", 0.806, 0.0672, 0.8251], ["N", 0.3327, 0.6887, 0.6272], ["O", 0.4479, 0.2598, 0.9122], ["O", 0.3797, 0.1911, 0.964], ["Ti", 0.299, 0.4569, 0.7656], ["Ti", 0.8415, 0.3332, 0.9413], ["O", 0.5825, 0.3145, 0.7652], ["O", 0.5361, 0.0248, 0.8425], ["O", 0.0185, 0.9757, 0.9624], ["Ba", 0.8034, 0.3159, 0.8336], ["N", 0.6845, 0.3308, 0.6287], ["O", 0.2918, 0.9159, 0.7328], ["O", 0.3208, 0.003, 0.6728], ["Ba", 0.1876, 0.1904, 0.9353], ["N", 0.7495, 0.6224, 0.7662], ["O", 0.4953, 0.49, 0.8697], ["O", 0.9906, 0.4186, 0.9176], ["Ti", 0.6847, 0.4945, 0.6423], ["O", 0.9581, 0.5227, 0.7992], ["O", 0.971, 0.8189, 0.7224], ["O", 0.6787, 0.5373, 0.9142], ["O", 0.7106, 0.5313, 0.6787], ["Ba", 0.9644, 0.9699, 0.8531], ["O", 0.8213, 0.9209, 0.6748], ["N", 0.5373, 0.687, 0.9115], ["O", 0.5083, 0.0384, 0.9577], ["O", 0.03, 0.7036, 0.8712], ["O", 0.9549, 0.986, 0.6248], ["Ti", 0.3475, 0.6036, 0.9229], ["Ba", 0.1781, 0.5377, 0.6752], ["O", 0.6827, 0.3416, 0.9631], ["Ti", 0.7617, 0.2333, 0.6494], ["O", 0.3469, 0.3895, 0.678], ["Ba", 0.9835, 0.8184, 0.666], ["Ti", 0.6037, 0.7107, 0.8733], ["O", 0.2023, 0.3548, 0.6253], ["O", 0.6026, 0.8875, 0.7971], ["O", 0.8317, 0.6838, 0.964], ["Ti", 0.1214, 0.1285, 0.7824], ["Ti", 0.1096, 0.7645, 0.7293], ["O", 0.2472, 0.7962, 0.8008], ["Ti", 0.7838, 0.0164, 0.7877], ["Ba", 0.8116, 0.0923, 0.7134], ["N", 0.5148, 0.4824, 0.6273], ["Ti", 0.8621, 0.8174, 0.752], ["O", 0.1722, 0.8694, 0.6237], ["Ba", 0.2782, 0.4513, 0.8377], ["Ba", 0.578, 0.6563, 0.7009], ["O", 0.1427, 0.7945, 0.9616], ["Ti", 0.8751, 0.635, 0.7968], ["Ti", 0.6864, 0.6743, 0.9431], ["O", 0.5279, 0.5258, 0.9603], ["O", 0.331, 0.1762, 0.6247], ["Ti", 0.3308, 0.0141, 0.6364], ["O", 0.8303, 0.4661, 0.8797], ["O", 0.4752, 0.9913, 0.6236], ["O", 0.1246, 0.1963, 0.8152], ["O", 0.7646, 0.1381, 0.7673], ["O", 0.8479, 0.7997, 0.916], ["O", 0.9856, 0.6602, 0.9213], ["Ti", 0.3828, 0.068, 0.7094], ["O", 0.703, 0.9097, 0.8714], ["O", 0.2218, 0.6518, 0.9054], ["Ti", 0.4908, 0.4451, 0.9049], ["O", 0.185, 0.2696, 0.7546], ["O", 0.8569, 0.1965, 0.9603], ["O", 0.7645, 0.7002, 0.864], ["O", 0.6498, 0.8446, 0.6245], ["Ti", 0.0274, 0.5372, 0.884], ["Ti", 0.8068, 0.9895, 0.6432], ["N", 0.2845, 0.6286, 0.9577], ["O", 0.6805, 0.05, 0.6615], ["O", 0.9753, 0.4941, 0.9661], ["O", 0.3079, 0.4277, 0.9135], ["O", 0.1313, 0.9615, 0.9124], ["O", 0.7086, 0.4842, 0.8138], ["O", 0.1997, 0.9771, 0.8385], ["O", 0.2297, 0.0441, 0.7831], ["O", 0.4907, 0.7244, 0.8471], ["O", 0.8644, 0.184, 0.6244], ["Ba", 0.7621, 0.412, 0.7228], ["O", 0.3389, 0.4974, 0.7276], ["Ti", 0.6118, 0.9229, 0.8367], ["Ti", 0.3448, 0.3476, 0.6418], ["Ti", 0.8491, 0.6376, 0.8883], ["O", 0.0947, 0.7031, 0.6946], ["O", 0.7327, 0.8447, 0.7365], ["O", 0.1038, 0.6034, 0.7435], ["Ti", 0.2445, 0.3054, 0.7131], ["Ba", 0.6842, 0.9805, 0.9239], ["N", 0.2145, 0.5194, 0.7883], ["Ba", 0.4821, 0.0415, 0.7764], ["O", 0.6795, 0.8225, 0.9617], ["O", 0.3133, 0.1826, 0.7147], ["O", 0.8622, 0.3328, 0.6777]]}, "structure_after_r2scan": {"lattice_angstrom": [[9.567, 5.524, 0.0], [-9.567, 5.524, 0.0], [0.0, 0.0, 47.823]], "sites_fractional": [["Ga", 0.9984, 0.5014, 0.5799], ["Ga", 0.163, 0.835, 0.5855], ["Ga", 0.9951, 0.9996, 0.588], ["Ga", 0.1712, 0.3382, 0.5875], ["Ga", 0.3327, 0.667, 0.5901], ["Ga", 0.3328, 0.1723, 0.585], ["Ga", 0.5018, 0.5018, 0.5881], ["Ga", 0.663, 0.8327, 0.5853], ["Ga", 0.499, 0.998, 0.5848], ["Ga", 0.6643, 0.3289, 0.5896], ["Ga", 0.8325, 0.6674, 0.5869], ["Ga", 0.8354, 0.1679, 0.5862], ["N", 0.1662, 0.669, 0.5734], ["N", 0.3326, 0.0032, 0.5729], ["N", 0.1625, 0.1665, 0.5737], ["N", 0.3361, 0.5039, 0.5736], ["N", 0.4966, 0.8317, 0.5725], ["N", 0.5026, 0.3344, 0.5731], ["N", 0.6668, 0.6678, 0.5734], ["N", 0.8308, 0.0006, 0.5727], ["N", 0.6674, 0.1666, 0.5736], ["N", 0.8296, 0.4978, 0.5731], ["N", 0.9967, 0.8342, 0.5732], ["N", 0.0032, 0.3358, 0.5734], ["Ga", 0.1691, 0.6686, 0.5321], ["Ga", 0.3336, 0.001, 0.5321], ["Ga", 0.1656, 0.1663, 0.5328], ["Ga", 0.3345, 0.5012, 0.5332], ["Ga", 0.4993, 0.8325, 0.5323], ["Ga", 0.501, 0.3341, 0.5327], ["Ga", 0.666, 0.6664, 0.5327], ["Ga", 0.8329, 0.9996, 0.5324], ["Ga", 0.6668, 0.1673, 0.5327], ["Ga", 0.8307, 0.4995, 0.532], ["Ga", 0.999, 0.8337, 0.5326], ["Ga", 0.001, 0.3322, 0.5319], ["N", 0.0, 0.5, 0.519], ["N", 0.1667, 0.8333, 0.519], ["N", 0.0, 0.0, 0.519], ["N", 0.1667, 0.3333, 0.519], ["N", 0.3333, 0.6667, 0.519], ["N", 0.3333, 0.1667, 0.519], ["N", 0.5, 0.5, 0.519], ["N", 0.6667, 0.8333, 0.519], ["N", 0.5, 0.0, 0.519], ["N", 0.6667, 0.3333, 0.519], ["N", 0.8333, 0.6667, 0.519], ["N", 0.8333, 0.1667, 0.519], ["Ga", 0.0, 0.5, 0.4781], ["Ga", 0.1667, 0.8333, 0.4781], ["Ga", 0.0, 0.0, 0.4781], ["Ga", 0.1667, 0.3333, 0.4781], ["Ga", 0.3333, 0.6667, 0.4781], ["Ga", 0.3333, 0.1667, 0.4781], ["Ga", 0.5, 0.5, 0.4781], ["Ga", 0.6667, 0.8333, 0.4781], ["Ga", 0.5, 0.0, 0.4781], ["Ga", 0.6667, 0.3333, 0.4781], ["Ga", 0.8333, 0.6667, 0.4781], ["Ga", 0.8333, 0.1667, 0.4781], ["N", 0.1667, 0.6667, 0.4647], ["N", 0.3333, 1.0, 0.4647], ["N", 0.1667, 0.1667, 0.4647], ["N", 0.3333, 0.5, 0.4647], ["N", 0.5, 0.8333, 0.4647], ["N", 0.5, 0.3333, 0.4647], ["N", 0.6667, 0.6667, 0.4647], ["N", 0.8333, 1.0, 0.4647], ["N", 0.6667, 0.1667, 0.4647], ["N", 0.8333, 0.5, 0.4647], ["N", 0.0, 0.8333, 0.4647], ["N", 1.0, 0.3333, 0.4647], ["Ga", 0.1667, 0.6667, 0.4238], ["Ga", 0.3333, 1.0, 0.4238], ["Ga", 0.1667, 0.1667, 0.4238], ["Ga", 0.3333, 0.5, 0.4238], ["Ga", 0.5, 0.8333, 0.4238], ["Ga", 0.5, 0.3333, 0.4238], ["Ga", 0.6667, 0.6667, 0.4238], ["Ga", 0.8333, 1.0, 0.4238], ["Ga", 0.6667, 0.1667, 0.4238], ["Ga", 0.8333, 0.5, 0.4238], ["Ga", 0.0, 0.8333, 0.4238], ["Ga", 1.0, 0.3333, 0.4238], ["N", 0.0, 0.5, 0.4104], ["N", 0.1667, 0.8333, 0.4104], ["N", 0.0, 0.0, 0.4104], ["N", 0.1667, 0.3333, 0.4104], ["N", 0.3333, 0.6667, 0.4104], ["N", 0.3333, 0.1667, 0.4104], ["N", 0.5, 0.5, 0.4104], ["N", 0.6667, 0.8333, 0.4104], ["N", 0.5, 0.0, 0.4104], ["N", 0.6667, 0.3333, 0.4104], ["N", 0.8333, 0.6667, 0.4104], ["N", 0.8333, 0.1667, 0.4104], ["Ga", 0.0, 0.5, 0.3695], ["Ga", 0.1667, 0.8333, 0.3695], ["Ga", 0.0, 0.0, 0.3695], ["Ga", 0.1667, 0.3333, 0.3695], ["Ga", 0.3333, 0.6667, 0.3695], ["Ga", 0.3333, 0.1667, 0.3695], ["Ga", 0.5, 0.5, 0.3695], ["Ga", 0.6667, 0.8333, 0.3695], ["Ga", 0.5, 0.0, 0.3695], ["Ga", 0.6667, 0.3333, 0.3695], ["Ga", 0.8333, 0.6667, 0.3695], ["Ga", 0.8333, 0.1667, 0.3695], ["N", 0.1667, 0.6667, 0.3561], ["N", 0.3333, 1.0, 0.3561], ["N", 0.1667, 0.1667, 0.3561], ["N", 0.3333, 0.5, 0.3561], ["N", 0.5, 0.8333, 0.3561], ["N", 0.5, 0.3333, 0.3561], ["N", 0.6667, 0.6667, 0.3561], ["N", 0.8333, 1.0, 0.3561], ["N", 0.6667, 0.1667, 0.3561], ["N", 0.8333, 0.5, 0.3561], ["N", 0.0, 0.8333, 0.3561], ["N", 1.0, 0.3333, 0.3561], ["H", 0.3333, 1.0, 0.3348], ["H", 0.1667, 0.1667, 0.3348], ["H", 0.3333, 0.5, 0.3348], ["H", 0.5, 0.8333, 0.3348], ["H", 0.6667, 0.6667, 0.3348], ["H", 0.6667, 0.1667, 0.3348], ["H", 0.8333, 0.5, 0.3348], ["H", 0.0, 0.8333, 0.3348], ["H", 1.0, 0.3333, 0.3348], ["Ga", 0.9989, 0.5012, 0.0037], ["Ga", 0.1645, 0.8278, 0.9996], ["Ga", 0.9984, 0.9914, 0.9993], ["Ga", 0.1686, 0.3352, 0.0073], ["Ga", 0.3287, 0.6618, 0.996], ["Ga", 0.3405, 0.1669, 0.0007], ["Ga", 0.5059, 0.5011, 0.9981], ["Ga", 0.6667, 0.8301, 0.9994], ["Ga", 0.4991, 0.0009, 0.9965], ["Ga", 0.6692, 0.3352, 0.0016], ["Ga", 0.8336, 0.6666, 0.0017], ["Ga", 0.8341, 0.1657, 0.9992], ["N", 0.1692, 0.6653, 0.0142], ["N", 0.3324, 0.9957, 0.0127], ["N", 0.168, 0.1653, 0.0124], ["N", 0.3381, 0.5013, 0.0127], ["N", 0.497, 0.8319, 0.0108], ["N", 0.5031, 0.3362, 0.0141], ["N", 0.666, 0.666, 0.0145], ["N", 0.8354, 0.0001, 0.0125], ["N", 0.667, 0.1642, 0.0129], ["N", 0.8321, 0.5002, 0.0153], ["N", 0.0023, 0.8312, 0.0146], ["N", 0.9996, 0.3314, 0.0144], ["Ga", 0.1684, 0.6678, 0.0543], ["Ga", 0.3336, 0.9984, 0.0536], ["Ga", 0.1667, 0.1643, 0.0545], ["Ga", 0.337, 0.5034, 0.0542], ["Ga", 0.4992, 0.8336, 0.0525], ["Ga", 0.5009, 0.3349, 0.0543], ["Ga", 0.6665, 0.6667, 0.0543], ["Ga", 0.8333, 0.9996, 0.0536], ["Ga", 0.6658, 0.1654, 0.0537], ["Ga", 0.8323, 0.5004, 0.0552], ["Ga", 0.0006, 0.8327, 0.0545], ["Ga", 0.998, 0.3325, 0.0554], ["N", 0.0, 0.5, 0.0677], ["N", 0.1667, 0.8333, 0.0677], ["N", 0.0, 0.0, 0.0677], ["N", 0.1667, 0.3333, 0.0677], ["N", 0.3333, 0.6667, 0.0677], ["N", 0.3333, 0.1667, 0.0677], ["N", 0.5, 0.5, 0.0677], ["N", 0.6667, 0.8333, 0.0677], ["N", 0.5, 0.0, 0.0677], ["N", 0.6667, 0.3333, 0.0677], ["N", 0.8333, 0.6667, 0.0677], ["N", 0.8333, 0.1667, 0.0677], ["Ga", 0.0, 0.5, 0.1086], ["Ga", 0.1667, 0.8333, 0.1086], ["Ga", 0.0, 0.0, 0.1086], ["Ga", 0.1667, 0.3333, 0.1086], ["Ga", 0.3333, 0.6667, 0.1086], ["Ga", 0.3333, 0.1667, 0.1086], ["Ga", 0.5, 0.5, 0.1086], ["Ga", 0.6667, 0.8333, 0.1086], ["Ga", 0.5, 0.0, 0.1086], ["Ga", 0.6667, 0.3333, 0.1086], ["Ga", 0.8333, 0.6667, 0.1086], ["Ga", 0.8333, 0.1667, 0.1086], ["N", 0.1667, 0.6667, 0.122], ["N", 0.3333, 1.0, 0.122], ["N", 0.1667, 0.1667, 0.122], ["N", 0.3333, 0.5, 0.122], ["N", 0.5, 0.8333, 0.122], ["N", 0.5, 0.3333, 0.122], ["N", 0.6667, 0.6667, 0.122], ["N", 0.8333, 1.0, 0.122], ["N", 0.6667, 0.1667, 0.122], ["N", 0.8333, 0.5, 0.122], ["N", 0.0, 0.8333, 0.122], ["N", 1.0, 0.3333, 0.122], ["Ga", 0.1667, 0.6667, 0.1629], ["Ga", 0.3333, 1.0, 0.1629], ["Ga", 0.1667, 0.1667, 0.1629], ["Ga", 0.3333, 0.5, 0.1629], ["Ga", 0.5, 0.8333, 0.1629], ["Ga", 0.5, 0.3333, 0.1629], ["Ga", 0.6667, 0.6667, 0.1629], ["Ga", 0.8333, 1.0, 0.1629], ["Ga", 0.6667, 0.1667, 0.1629], ["Ga", 0.8333, 0.5, 0.1629], ["Ga", 0.0, 0.8333, 0.1629], ["Ga", 1.0, 0.3333, 0.1629], ["N", 0.0, 0.5, 0.1763], ["N", 0.1667, 0.8333, 0.1763], ["N", 0.0, 0.0, 0.1763], ["N", 0.1667, 0.3333, 0.1763], ["N", 0.3333, 0.6667, 0.1763], ["N", 0.3333, 0.1667, 0.1763], ["N", 0.5, 0.5, 0.1763], ["N", 0.6667, 0.8333, 0.1763], ["N", 0.5, 0.0, 0.1763], ["N", 0.6667, 0.3333, 0.1763], ["N", 0.8333, 0.6667, 0.1763], ["N", 0.8333, 0.1667, 0.1763], ["Ga", 0.0, 0.5, 0.2172], ["Ga", 0.1667, 0.8333, 0.2172], ["Ga", 0.0, 0.0, 0.2172], ["Ga", 0.1667, 0.3333, 0.2172], ["Ga", 0.3333, 0.6667, 0.2172], ["Ga", 0.3333, 0.1667, 0.2172], ["Ga", 0.5, 0.5, 0.2172], ["Ga", 0.6667, 0.8333, 0.2172], ["Ga", 0.5, 0.0, 0.2172], ["Ga", 0.6667, 0.3333, 0.2172], ["Ga", 0.8333, 0.6667, 0.2172], ["Ga", 0.8333, 0.1667, 0.2172], ["N", 0.1667, 0.6667, 0.2306], ["N", 0.3333, 1.0, 0.2306], ["N", 0.1667, 0.1667, 0.2306], ["N", 0.3333, 0.5, 0.2306], ["N", 0.5, 0.8333, 0.2306], ["N", 0.5, 0.3333, 0.2306], ["N", 0.6667, 0.6667, 0.2306], ["N", 0.8333, 1.0, 0.2306], ["N", 0.6667, 0.1667, 0.2306], ["N", 0.8333, 0.5, 0.2306], ["N", 0.0, 0.8333, 0.2306], ["N", 1.0, 0.3333, 0.2306], ["H", 0.3333, 1.0, 0.2519], ["H", 0.1667, 0.1667, 0.2519], ["H", 0.3333, 0.5, 0.2519], ["H", 0.5, 0.8333, 0.2519], ["H", 0.6667, 0.6667, 0.2519], ["H", 0.6667, 0.1667, 0.2519], ["H", 0.8333, 0.5, 0.2519], ["H", 0.0, 0.8333, 0.2519], ["H", 1.0, 0.3333, 0.2519], ["O", 0.4288, 0.4434, 0.7894], ["Ti", 0.0051, 0.8317, 0.9367], ["Ti", 0.111, 0.6215, 0.9424], ["O", 0.0818, 0.2546, 0.7002], ["Ti", 0.5305, 0.1996, 0.942], ["O", 0.9508, 0.7551, 0.8188], ["O", 0.6877, 0.2143, 0.9196], ["Ti", 0.1341, 0.6083, 0.7811], ["O", 0.4535, 0.7599, 0.6795], ["O", 0.8273, 0.6457, 0.6249], ["O", 0.0213, 0.7434, 0.7689], ["O", 0.5627, 0.1406, 0.7129], ["Ba", 0.2911, 0.9014, 0.8767], ["Ti", 0.4818, 0.8223, 0.6451], ["Ti", 0.1405, 0.8711, 0.8057], ["N", 0.9429, 0.9619, 0.7812], ["O", 0.0518, 0.4305, 0.857], ["Ti", 0.5943, 0.4428, 0.7826], ["O", 0.7927, 0.0352, 0.8208], ["N", 0.3317, 0.683, 0.6284], ["O", 0.4503, 0.2526, 0.9119], ["O", 0.3803, 0.1876, 0.9638], ["Ti", 0.298, 0.4412, 0.7661], ["Ti", 0.8396, 0.3275, 0.9415], ["O", 0.5743, 0.3003, 0.7629], ["O", 0.535, 0.0138, 0.8393], ["O", 0.0222, 0.9745, 0.9623], ["Ba", 0.8053, 0.2926, 0.8315], ["N", 0.6838, 0.3306, 0.629], ["O", 0.2913, 0.9085, 0.7317], ["O", 0.3151, 0.9852, 0.6723], ["Ba", 0.1897, 0.1801, 0.933], ["N", 0.7442, 0.6051, 0.7653], ["O", 0.5002, 0.4826, 0.8697], ["O", 0.991, 0.4141, 0.9182], ["Ti", 0.6826, 0.4957, 0.6427], ["O", 0.9538, 0.4983, 0.7949], ["O", 0.974, 0.8281, 0.7227], ["O", 0.6813, 0.5348, 0.9144], ["O", 0.7047, 0.5329, 0.679], ["Ba", 0.9556, 0.9601, 0.8486], ["O", 0.8143, 0.9129, 0.6755], ["N", 0.5372, 0.6829, 0.9112], ["O", 0.5076, 0.0317, 0.9579], ["O", 0.0331, 0.6905, 0.8709], ["O", 0.9527, 0.9837, 0.6252], ["Ti", 0.3476, 0.5971, 0.9228], ["Ba", 0.1858, 0.5408, 0.6802], ["O", 0.6819, 0.3358, 0.963], ["Ti", 0.7569, 0.2282, 0.6496], ["O", 0.3484, 0.389, 0.6782], ["Ba", 0.9839, 0.817, 0.6666], ["Ti", 0.6081, 0.7064, 0.8729], ["O", 0.1987, 0.3477, 0.6254], ["O", 0.5799, 0.8627, 0.7947], ["O", 0.8312, 0.6809, 0.964], ["Ti", 0.1249, 0.1189, 0.7836], ["Ti", 0.1069, 0.7596, 0.7298], ["O", 0.2412, 0.7816, 0.8003], ["Ti", 0.7615, 0.9743, 0.7819], ["Ba", 0.8106, 0.0928, 0.7128], ["N", 0.5128, 0.4808, 0.6272], ["Ti", 0.8751, 0.8096, 0.7548], ["O", 0.169, 0.8663, 0.6234], ["Ba", 0.2849, 0.4447, 0.8381], ["Ba", 0.5866, 0.6638, 0.7057], ["O", 0.1385, 0.7857, 0.9616], ["Ti", 0.8699, 0.6081, 0.7959], ["Ti", 0.6865, 0.672, 0.9427], ["O", 0.5277, 0.5223, 0.9601], ["O", 0.3317, 0.1741, 0.6253], ["Ti", 0.3287, 0.0093, 0.6363], ["O", 0.8301, 0.4551, 0.8792], ["O", 0.4744, 0.9879, 0.6238], ["O", 0.1341, 0.1916, 0.8163], ["O", 0.7571, 0.1135, 0.7653], ["O", 0.8461, 0.7994, 0.9168], ["O", 0.981, 0.6532, 0.9212], ["Ti", 0.3822, 0.0598, 0.7084], ["O", 0.7015, 0.903, 0.8703], ["O", 0.2207, 0.6427, 0.9053], ["Ti", 0.4937, 0.4392, 0.9047], ["O", 0.1835, 0.2555, 0.7541], ["O", 0.8551, 0.1912, 0.9606], ["O", 0.7693, 0.6953, 0.8643], ["O", 0.6489, 0.8426, 0.6243], ["Ti", 0.025, 0.5228, 0.8832], ["Ti", 0.8043, 0.9851, 0.6438], ["N", 0.28, 0.6204, 0.9579], ["O", 0.6775, 0.0439, 0.6614], ["O", 0.9725, 0.4883, 0.9661], ["O", 0.3105, 0.4219, 0.9133], ["O", 0.1311, 0.9492, 0.9121], ["O", 0.7057, 0.4603, 0.8124], ["O", 0.1917, 0.9603, 0.8379], ["O", 0.2301, 0.0318, 0.7832], ["O", 0.4924, 0.7107, 0.8461], ["O", 0.8604, 0.1806, 0.6245], ["Ba", 0.7569, 0.4077, 0.7222], ["O", 0.3417, 0.4879, 0.7282], ["Ti", 0.6065, 0.9069, 0.8338], ["Ti", 0.343, 0.3466, 0.6423], ["Ti", 0.8521, 0.6278, 0.8879], ["O", 0.0731, 0.6864, 0.6956], ["O", 0.7399, 0.8564, 0.7453], ["O", 0.1258, 0.6078, 0.7426], ["Ti", 0.2433, 0.2973, 0.7132], ["Ba", 0.6883, 0.9758, 0.9229], ["N", 0.2133, 0.5041, 0.7886], ["Ba", 0.4751, 0.0285, 0.777], ["O", 0.6769, 0.819, 0.9618], ["O", 0.3083, 0.1716, 0.7123], ["O", 0.8556, 0.324, 0.6781]]}, "definitions": "The barrier for holes is the channel's valence edge less the insulator's, and that for electrons is the insulator's conduction edge less the channel's. By our own rule, the glass's valence edge passes over one filled level for every 20 anions, which in oxides usually puts it 0.2 to 0.7 eV under the highest, and with nitrogen can put it further. Its conduction edge passes over up to as many empty levels that are spread over fewer than ten atoms.", "run_times": ["r²SCAN and HSE06 on the channel's crystal (4 atoms): 11 s on 16 vCPUs (Intel Xeon).", "melt, quench and vibrations of the glass with PET-MAD, 6 runs (97 atoms): 1,449 to 1,665 s each on 4 vCPUs (AMD EPYC).", "r²SCAN relaxation of the glass in the DFT code, 6 runs (97 atoms): 287 to 1,271 s each on 16 vCPUs (Intel Xeon).", "levels of the glass in the DFT code, once with HSE06 and twice with dielectric-dependent PBE0, 6 runs (97 atoms): 453 to 743 s each on 16 vCPUs (Intel Xeon).", "melt and quench of the insulator on the channel with PET-MAD, 10 runs (281 atoms): 1,056 to 3,447 s each on 16 vCPUs (AMD EPYC).", "r²SCAN relaxation of the stack in the DFT code, 10 runs (371 atoms): 430 to 963 s each on 16 vCPUs (Intel Xeon)."]}